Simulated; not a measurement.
{"formula": "CaCuMg6O8", "space_group": "P4/mmm", "property": "relaxed structure and formation energy", "method": {"name": "r²SCAN", "program": "dft", "known_error": "On oxides and halides in our tests, it missed measured formation enthalpies by 0.07 eV per atom and volumes by 1% on average. Its competing phases and elements may have used any of our builds. Put on one zero, their energies agreed within 0.13 meV per atom in nine of ten, but about one magnetic run in fifty ended in another state."}, "notes": ["A learned potential took the relaxation's first steps, and DFT finished it. No distortion of lower symmetry was looked for, except any that an order of spins or orbitals brings, so the crystal may be unstable against one.", "The hull is built from a list of measured and predicted phases of these elements, in the same method. Most of those were relaxed by a learned potential and then loosely by DFT, which in a few left the potential's cell as it was.", "In our tests the cohesive energies of 22 transition metals missed by 0.4 eV per atom on average, and a compound carries its elements' errors in proportion.", "The states at the Fermi level are averaged over about 0.1 eV.", "A label such as Mg1 counts that element's sites, in the structure's order.", "The formation energy is relative to fcc Ca, fcc Cu, hcp Mg and O₂ molecules.", "Our list of phases has no other structure of this formula, so none was compared.", "The relaxed crystal is itself among the listed phases, one from the Materials Project.", "Without a U, r²SCAN can turn an insulating oxide or halide with moments into a metal.", "r²SCAN can give a metal moments that are too large, or that the real one lacks, and can choose the wrong order."], "caution": "Some of these results are doubtful; see the notes after them.", "values": {"formation_energy_eV_per_atom": -2.635, "energy_above_hull_meV_per_atom": 97, "cohesive_energy_eV_per_atom": 5.07, "band_gap_eV": 0.0, "states_at_fermi_level_per_eV_per_atom": 0.04, "unenhanced_sommerfeld_coefficient_mJ_per_K2_per_mol_of_atoms": 0.1, "density_g_per_cm3": 3.93, "volume_Å3_per_atom": 9.98, "magnetic_order": "antiferromagnetic", "kind_of_order_is_decided_in_this_method": false, "net_moment_μB_per_formula_unit": 0.0, "dimensions_of_bonding": 3, "is_polar": false, "nearest_neighbours_Å": {"Cu–O": 1.97, "Mg–O": 2.04, "Ca–O": 2.17}, "neighbours": {"Ca": "6 O (4 at 2.17 and 2 at 2.25 Å) [CaO₆ octahedron]", "Cu": "6 O (2 at 1.97 and 4 at 2.17 Å) [CuO₆ octahedron, uneven bonds]", "Mg1, Mg2 and Mg3": "6 O at 2.04 to 2.19 Å [MgO₆ octahedron]", "O1": "4 Mg (2 at 2.04 and 2 at 2.17 Å) and 2 Cu at 2.17 Å", "O2": "2 Ca at 2.17 Å and 4 Mg (2 at 2.17 and 2 at 2.19 Å)", "O3": "1 Cu at 1.97 Å, 4 Mg at 2.17 Å and 1 Ca at 2.25 Å", "O4": "6 Mg (1 at 2.11, 1 at 2.12 and 4 at 2.17 Å)"}, "shortest_distances_of_other_pairs_Å": {"Cu–Mg": 2.98, "Mg–Mg": 2.98, "Ca–Mg": 3.07}, "lowest_mixture_of_other_formulas": [{"formula": "MgO", "space_group": "Fm-3m", "share_of_atoms": 0.75, "formation_energy_eV_per_atom": -2.973, "structure_is_from": "the Materials Project"}, {"formula": "Ca2CuO3", "space_group": "Immm", "share_of_atoms": 0.15, "formation_energy_eV_per_atom": -2.418, "structure_is_from": "the Materials Project"}, {"formula": "CaCu3O4", "space_group": "Pm-3n", "share_of_atoms": 0.1, "formation_energy_eV_per_atom": -1.402, "structure_is_from": "the Materials Project"}], "energy_above_that_mixture_meV_per_atom": 97}, "structure": {"cell": {"a": 4.345, "c": 8.452}, "sites": [["Ca", "1a", 0, 0, 0], ["Cu", "1b", 0, 0, 0.5], ["Mg", "1c", 0.5, 0.5, 0], ["Mg", "1d", 0.5, 0.5, 0.5], ["Mg", "4i", 0, 0.5, 0.2588], ["O", "2e", 0, 0.5, 0.5], ["O", "2f", 0, 0.5, 0], ["O", "2g", 0, 0, 0.2666], ["O", "2h", 0.5, 0.5, 0.2508]], "relaxed_in": "r²SCAN", "before_relaxation": {"source": "a calculated one from the Alexandria database", "space_group": "P4/mmm", "cell": {"a": 4.387, "c": 8.571}, "sites": [["Ca", "1a", 0, 0, 0], ["Cu", "1b", 0, 0, 0.5], ["Mg", "1c", 0.5, 0.5, 0], ["Mg", "1d", 0.5, 0.5, 0.5], ["Mg", "4i", 0, 0.5, 0.2586], ["O", "2e", 0, 0.5, 0.5], ["O", "2f", 0, 0.5, 0], ["O", "2g", 0, 0, 0.265], ["O", "2h", 0.5, 0.5, 0.251]]}}, "notes_on_the_results": {"notes": ["Through its 6 O, Ca shares edges with 12 Mg, and corners with 4 Ca (Ca–O–Ca 180°) and 2 Cu. Through its 6 O, Cu shares edges with 12 Mg, and corners with 2 Ca and 4 Cu (Cu–O–Cu 180°). Through its 6 O, Mg1 shares edges with 4 Ca and 8 Mg, and corners with 6 Mg (Mg–O–Mg 180°). Through its 6 O, Mg2 shares edges with 4 Cu and 8 Mg, and corners with 6 Mg (Mg–O–Mg 180°). Through its 6 O, Mg3 shares edges with 2 Ca, 2 Cu and 8 Mg, and corners with 6 Mg (Mg–O–Mg 176 to 180°).", "The magnetic order is undecided, since the lowest states are too close to rank with confidence.", "The Cu ions lie on a symmetry axis and, by a rough count from the net moment, may have their d level partly filled, and no run started from a Jahn–Teller distortion that alternates from ion to ion. So r²SCAN could have missed a gap that needs such a distortion, or an order of the orbitals or charges.", "Its Fermi level lies about 0.8 eV below a gap of about 1.8 eV, with 2 holes between them for every 32 atoms."]}, "run_times": {"relaxation_and_ground_state": ["The learned potential PET-MAD, first guess at the structure, which DFT may not use (16 atoms): 16 s on 4 vCPUs (AMD EPYC).", "r²SCAN single point, 6 runs (16 atoms): from 13 s (192 k-points, light settings) to 26 s (256 k-points, spin-polarised, light settings) on 4 vCPUs (Intel Xeon), summing to 1.9 min.", "r²SCAN single point, 9 runs (spin-polarised): from 6 s (32 atoms, 96 k-points, light settings) to 32 s (16 atoms, 1,296 k-points) on 16 vCPUs, summing to 2.5 min.", "r²SCAN relaxation (16 atoms, 216 k-points, spin-polarised, 5 steps): 12 s on 16 vCPUs (AMD EPYC).", "r²SCAN single point with band energies (32 atoms, 648 k-points, bands at 100 k-points, spin-polarised): 76 s on 16 vCPUs (Intel Xeon).", "Together these used 73 vCPU-minutes."]}}